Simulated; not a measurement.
{"formula": "HSeF", "space_group": "P1", "property": "orbital make-up of the electronic states", "method": {"name": "r²SCAN+rVV10, with Löwdin's projections of the states", "program": "our DFT code", "known_error": "In our tests on 61 crystals, our DFT code and VASP agreed within 0.05 eV on a centre and 1 point on a share nine times in ten, but another choice of orbitals often changes a share by 10 to 60% of itself, and typically moves a centre by 0.1 eV, or by 0.3 for an early metal's d and 0.7 for a metal's p."}, "notes": ["Our DFT code projects the states on free atoms' orbitals, made orthogonal by Löwdin's method, and our own script averages over energy, so counts and shares are approximate.", "A shell's centre is the mean energy of the middle 80% of its filled states, over all its element's atoms, and its marks are the means around their 10% and 90% points. Its count includes its share of the bonds, so a formally empty shell has one too.", "Energies are from the Fermi level, and states are counted down to −12 eV. A shell may have gaps between its marks, so its centre is a mean and needn't be a level. Weight in a distant band can pull a mark far out, and the centre too.", "Densities of states are of both spins, and are converged to about 5%, except beside narrow peaks and in dips. Those at the Fermi level are averaged over about 0.1 eV, so beside a steep edge they take in its tail.", "The rest of the states lies in shells that aren't named, such as most elements' outer s, or in no orbital, as between the atoms.", "These states are calculated without spin–orbit coupling, which would split Se 4p."], "caution": "Some of these results are doubtful; see the notes after them.", "structure": {"cell": {"a": 3.601, "b": 3.794, "c": 6.701, "alpha": 86.86, "beta": 85.28, "gamma": 88.9}, "sites": [["H", "1a", 0, 0, 0], ["H", "1a", 0.079, 0.4984, 0.0044], ["Se", "1a", 0.268, 0.1743, 0.4484], ["Se", "1a", 0.8141, 0.7503, 0.5562], ["F", "1a", 0.2353, 0.7072, 0.0129], ["F", "1a", 0.8434, 0.216, 0.9916]], "relaxed_in": "r²SCAN+rVV10", "starting_structure": "a calculated one from the Alexandria database"}, "values": {"filled_shells": {"H 1s": {"electrons_per_atom": 0.3, "centre_eV": -10.29, "lower_mark_eV": -11.0, "upper_mark_eV": -8.6}, "Se 4p": {"electrons_per_atom": 3.8, "centre_eV": -3.44, "lower_mark_eV": -6.1, "upper_mark_eV": -0.9}, "F 2p": {"electrons_per_atom": 5.6, "centre_eV": -6.8, "lower_mark_eV": -10.4, "upper_mark_eV": -5.6}}, "states_at_the_fermi_level_per_eV_per_atom": 0.003, "mean_states_per_eV_per_atom_in_ranges_from_the_fermi_level": {"−1.5 to 0 eV": 0.19, "−0.3 to 0 eV": 0.007, "0 to 0.3 eV": 0.012, "0 to 1.5 eV": 0.15}, "shares_at_the_fermi_level_percent": {"Se 4p": 95, "the rest": 5}, "states_at_the_fermi_level_per_eV_per_atom_of_its_element": {"H 1s": 0.0, "Se 4p": 0.008, "F 2p": 0.0}}, "ground_state": {"method": "r²SCAN+rVV10", "program": "our DFT code", "energy_above_hull_meV_per_atom": 88, "magnetic_order": "none"}, "notes_on_the_results": {"notes": ["What a shell has below the lowest energy that is counted, as in the 2s bands of N, O and F, is left out, so its count can be short. That limit may run through a band here, so the marks and centres of H 1s and F 2p may depend on it.", "Within 1.5 eV of the Fermi level the density of states, per eV and atom and averaged over about 0.1 eV, is highest (0.30) at −1.45 eV. It stays above half of that from −1.63 to −0.48 eV, which reaches beyond those 1.5 eV. Unaveraged, it is under 0.002, as in a gap or a very light band, from about −0.18 to +0.18 eV.", "The remaining notes are on the crystal's structure and ground state.", "The ground state's bands, in r²SCAN+rVV10, touch or overlap only slightly, and that functional can close a real gap."]}, "run_times": {"this_property": ["Our DFT code, r²SCAN+rVV10 single point with density of states (6 atoms, 320 k-points, 3,060-point k-mesh for the density of states): 57 s on 16 vCPUs (Intel Xeon)."]}}